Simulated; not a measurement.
{"formula": "PdAu2Zn2", "space_group": "R-3m", "property": "relaxed structure and formation energy", "method": {"name": "r²SCAN", "program": "dft", "known_error": "On alloys and other crystals with few anions or none in our tests, it missed measured formation enthalpies by 0.05 eV per atom and volumes by 1.5% on average. Its competing phases and elements may have used any of our builds. Put on one zero, their energies agreed within 0.13 meV per atom in nine of ten, but about one magnetic run in fifty ended in another state."}, "notes": ["The values with spin–orbit coupling rest on a further run, with no atom moved. All the others leave it out.", "The hull is built from a list of measured and predicted phases of these elements, in the same method. Most of those were relaxed by a learned potential and then loosely by DFT, which in a few left the potential's cell as it was.", "In our tests the cohesive energies of 22 transition metals missed by 0.4 eV per atom on average, and a compound carries its elements' errors in proportion.", "The states at the Fermi level are averaged over about 0.1 eV.", "The formation energy is relative to fcc Pd (ferromagnetic in r²SCAN, unlike the real metal; the moments lower that metal by about 10 meV per Pd atom), fcc Au and hcp Zn."], "values": {"formation_energy_eV_per_atom": -0.328, "energy_above_hull_meV_per_atom": 16, "cohesive_energy_eV_per_atom": 3.11, "band_gap_eV": 0.0, "states_at_fermi_level_per_eV_per_atom": 0.21, "unenhanced_sommerfeld_coefficient_mJ_per_K2_per_mol_of_atoms": 0.49, "density_g_per_cm3": 13.57, "volume_Å3_per_atom": 15.45, "magnetic_order": "none", "formation_energy_with_spin_orbit_eV_per_atom": -0.336, "band_gap_with_spin_orbit_eV": 0.0, "states_at_fermi_level_with_spin_orbit_per_eV_per_atom": 0.21, "dimensions_of_bonding": 3, "is_polar": false, "nearest_neighbours_Å": {"Au–Zn": 2.62, "Pd–Zn": 2.66}, "neighbours": {"Pd": "6 Zn at 2.66 Å and 8 Au (6 at 3.04 and 2 at 3.06 Å)", "Au": "4 Zn (3 at 2.62 and 1 at 2.66 Å), 3 Au at 2.82 Å and 4 Pd (3 at 3.04 and 1 at 3.06 Å)", "Zn": "4 Au (3 at 2.62 and 1 at 2.66 Å), 3 Pd at 2.66 Å and 1 Zn at 2.94 Å"}, "lowest_mixture_of_other_formulas": [{"formula": "Au5Zn3", "space_group": "Ibam", "share_of_atoms": 0.4, "formation_energy_eV_per_atom": -0.192, "structure_is_from": "the Materials Project"}, {"formula": "PdZn", "space_group": "P4/mmm", "share_of_atoms": 0.4, "formation_energy_eV_per_atom": -0.596, "structure_is_from": "the Materials Project"}, {"formula": "Au3Zn", "space_group": "Cmce", "share_of_atoms": 0.2, "formation_energy_eV_per_atom": -0.149, "structure_is_from": "the Materials Project"}], "energy_above_that_mixture_meV_per_atom": 16}, "structure": {"cell": {"a": 4.314, "c": 14.378}, "sites": [["Pd", "3a", 0, 0, 0], ["Au", "6c", 0, 0, 0.2126], ["Zn", "6c", 0, 0, 0.3976]], "relaxed_in": "r²SCAN", "before_relaxation": {"source": "a calculated one from the Alexandria database", "space_group": "C2/m", "cell": {"a": 8.069, "b": 4.137, "c": 5.817, "beta": 124.42}, "sites": [["Pd", "2a", 0, 0, 0], ["Au", "4i", 0.2111, 0, 0.6331], ["Zn", "4i", 0.4023, 0, 0.1966]]}}, "notes_on_the_results": {"notes": ["DFT reaches this structure both by itself and after a learned potential has taken the relaxation's first steps. No distortion of lower symmetry was looked for, except any that an order of spins or orbitals brings, so the crystal may be unstable against one.", "The crystal's relaxation began in space group C2/m with 5 atoms in the primitive cell, and ended within 0.03 Å of the higher symmetry of space group R-3m.", "Another structure of this formula, one from our own calculations in space group I4/mmm, lies 15 meV per atom below the crystal. That structure has a formation energy of −0.344 eV per atom and 15.3 Å³ per atom, and is listed with 5 atoms in its primitive cell. On its own mesh of k-points, that structure's gap is zero in r²SCAN.", "The relaxed crystal is itself among the listed phases, one from Alexandria.", "No lower state came from starting with parallel spins."]}, "run_times": {"relaxation_and_ground_state": ["The learned potential PET-MAD, first guess at the structure, which DFT may not use (5 atoms): 11 s on 4 vCPUs (AMD EPYC).", "r²SCAN single point, 5 runs (5 atoms): from 5 s (400 k-points, light settings) to 20 s (400 k-points, spin-polarised, light settings) on 4 vCPUs (AMD EPYC), summing to 53 s.", "r²SCAN relaxation, 3 runs (5 atoms): from 4 s (480 k-points, 2 steps) to 16 s (1,152 k-points, 9 steps) on 16 vCPUs (AMD EPYC), summing to 28 s.", "r²SCAN relaxation, 2 runs (5 atoms, 192 k-points): 6 s (2 steps) and 12 s (6 steps) on 4 vCPUs (AMD EPYC).", "r²SCAN single point with band energies (5 atoms, 567 k-points, bands at 756 k-points): 10 s on 16 vCPUs (Intel Xeon).", "r²SCAN single point with density of states (5 atoms, 245 k-points, 1,960-point k-mesh for the density of states): 27 s on 4 vCPUs (AMD EPYC).", "r²SCAN+SOC single point with density of states (5 atoms, 245 k-points, 1,960-point k-mesh for the density of states): 17 s on 16 vCPUs (AMD EPYC).", "Together these used 22 vCPU-minutes."]}}